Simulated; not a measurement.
{"formula": "SrLaSbTe", "space_group": "R3m", "property": "point defect", "of": {"defect": "C on Sb's site"}, "method": {"name": "DD-RSH-CAM supercell at one k-point, with the atoms held where r²SCAN+rVV10 left them after a search in PBEsol, and corrected for its size", "program": "VASP 6.6.1, with our DFT code for the band gap and the permittivities, our DFT code for the step to the valence-band top, and pydefect 0.10.1 for the correction", "known_error": "Four deep acceptors' levels were 0.4 to 1.2 eV deeper than measured. Any check of this hybrid's levels against measurement, here or in the notes, used r²SCAN's step from the supercell's highest filled level to the valence-band top. None was repeated with the hybrid's own step, which is used here. That step is calculated in our DFT code, and is taken to be the same in VASP."}, "notes": ["Charges from +1 to −1 were calculated, in a supercell of 48 atoms whose images lie 12.4 Å apart. There, at one mean-value k-point, away from Γ, VASP relaxed eight defect structures with PBEsol, and then, with r²SCAN+rVV10, the best at each charge that the defect held. A relaxation stops, often at its first step in the second functional, once it is predicted to gain under 4 meV more in the first or 8 meV in the second, and that gain is counted. One that runs out of steps may have up to 50 meV left. The size correction (after Kumagai and Oba) uses a static permittivity of 14.7 to 19.0 by axis.", "Only the nearest neighbours are listed, so longer bonds may be left out.", "The remaining notes are on the crystal's structure and ground state.", "Without spin–orbit coupling, a narrow gap in r²SCAN+rVV10 of a compound of Sb, Te, Hg or Tl can be too wide as well as too narrow.", "With spin–orbit coupling a gap in r²SCAN+rVV10 is usually too narrow, so it needn't be nearer the real one than the gap without."], "caution": "Some of these results are doubtful; see the notes after them.", "values": {"host_band_gap_eV": 0.93, "stable_charges": [0, -1], "further_charges_may_be_stable": true, "transition_levels": [{"charges": "0/-1", "above_valence_band_eV": 0.23, "below_conduction_band_eV": 0.69}]}, "structure": {"cell": {"a": 4.674, "c": 22.954}, "sites": [["Sr", "3a", 0, 0, 0], ["La", "3a", 0, 0, 0.4928], ["Sb", "3a", 0, 0, 0.7514], ["Te", "3a", 0, 0, 0.2448]], "relaxed_in": "r²SCAN+rVV10", "starting_structure": "a calculated one from the Alexandria database"}, "ground_state": {"method": "r²SCAN+rVV10", "program": "our DFT code", "energy_above_hull_meV_per_atom": 66, "magnetic_order": "none"}, "notes_on_the_results": {"notes": ["VASP then ran DD-RSH-CAM on two of the defect's structures and on the perfect cell, with the atoms held. Those are the states that were stable in r²SCAN or might become so, and the hybrid hasn't tested any other charge. The valence-band top is the perfect cell's highest level, moved by DD-RSH-CAM's own step from its k-point to the true top, and the gap of 0.9 eV is DD-RSH-CAM's by our DFT code. These values leave out spin–orbit coupling, which narrows the ground state's gap by 0.20 eV. The step from the perfect cell's highest filled level to the valence-band top is 0.25 eV, by two DD-RSH-CAM runs in our DFT code on r²SCAN+rVV10's structures: the perfect supercell at its one k-point, and the crystal's own cell on a k-mesh. Having only one k-point shifts that level, usually downwards through the exact exchange, and counting the step from it cancels that error. DD-RSH-CAM's share of exact exchange falls from 100% at short range to 11% at long range, which is the inverse of the crystal's electronic permittivity, and is half way between at 0.4 Å.", "As the Fermi level rises through the gap, the defect's charge goes from 0 to −1. (0/−1) lies 0.23 eV above the valence-band top and 0.69 eV below the conduction-band bottom. No positive state was found to be stable in the gap (but no starting structure put a second hole into the first one's distortion).", "Counting from the valence-band top, the study from r²SCAN+rVV10's energies, in HSE06's gap of 0.9 eV, has (0/−1) at 0.15 eV. That puts (0/−1) 0.76 eV below HSE06's conduction-band bottom. That study's energy at a charge of 0 isn't plain r²SCAN's, whose self-interaction tends to spread a carrier. The trapped hole's energy is taken from its orbital, as calculated in the same structure without that carrier.", "At a charge of −1, it has 3 La at 2.45 Å, where Sb had 3 La at 3.20 Å and 3 Sr at 3.33 Å (of which 3 Sr are now 3.64 to 3.68 Å away), and lies 0.6 Å off the site. At a charge of 0, with one unpaired electron and 65% of the atoms' spin on one C, it has 3 La at 2.38 to 2.59 Å, where Sb had 3 La at 3.20 Å and 3 Sr at 3.33 Å (of which 3 Sr are now 3.74 to 3.88 Å away), and lies 0.7 Å off the site.", "Much of the conduction-band bottom lies on La, whose 4f levels r²SCAN+rVV10 misplaces, so the defect's levels are less sure than usual."]}, "run_times": {"this_property": ["Our DFT code, r²SCAN DFPT permittivity and Born charges with their ground state (4 atoms, 196 k-points, further k-points of its own for the field's response): 37 s on 4 vCPUs (AMD EPYC).", "Our DFT code, RPA@r²SCAN dielectric matrix at one q-point with its ground state (4 atoms, 4 k-points, 1,299 empty bands, 150 eV screening cutoff): 7 s on 16 vCPUs (Intel Xeon).", "Our DFT code, DD-RSH-CAM single point (4 atoms, 108 k-points): 59 s on 16 vCPUs (Intel Xeon).", "Our DFT code, r²SCAN single point, 2 runs (4 atoms): 5 s (64 k-points) and 9 s (256 k-points) on 4 vCPUs (AMD EPYC).", "Our DFT code, r²SCAN single point with band energies, 3 runs (4 atoms): from 6 s (108 k-points, bands at 4 k-points) to 13 s (196 k-points, bands at 98 k-points) on 4 vCPUs (AMD EPYC), summing to 27 s.", "Our DFT code, HSE06 single point (4 atoms, 108 k-points): 15 s on 16 vCPUs (AMD EPYC).", "Our DFT code, r²SCAN DFPT Γ-point phonons, permittivity and Born charges with their ground state (4 atoms, 196 k-points, further k-points of its own for the field's response): 38 s on 16 vCPUs (AMD EPYC).", "pydefect, finite-size charge corrections, 12 runs: 2 to 3 s each on 4 vCPUs, summing to 28 s.", "Our DFT code, DD-RSH-CAM single point of the perfect supercell for the step to the valence-band top (48 atoms, 1 k-point): 22 s on 16 vCPUs (Intel Xeon).", "Our DFT code, DD-RSH-CAM single point with band edges for the step to the valence-band top (4 atoms, 196 k-points): 15 s on 16 vCPUs (Intel Xeon).", "Its runs, timed or not, include those on the perfect crystal, and the semilocal search for the defect's structures."]}}